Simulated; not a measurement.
{"property": "capture of carriers at a defect's level", "host": "monoclinic HfO₂", "formula": "HfO2", "space_group": "P2_1/c", "defect": "Mg on a site of Hf next to N on a site of O", "symbol": "Mg_Hf–N_O", "level": "(-1/-2)", "lies_on": "site 1 of O's 2 kinds (4 Hf at a mean 2.20 Å in the crystal)", "method": "Every value is calculated by DFT, and not measured, in our plane-wave PAW DFT code. Each is under its method's name: the screened hybrid HSE06; DD-r²SCAN, which is r²SCAN with a share of 1/ε∞ = 0.22 of unscreened exact exchange; the middle-range hybrid HISS; or plain r²SCAN, whose gap is too narrow. The cell has 144 sites, on r²SCAN's lattice, with one mean-value k-point and smooth cutoffs centred on 510 eV (HSE06 and HISS) and 540 eV (DD-r²SCAN and r²SCAN). Each charge's start came from a search of many sites, shapes and spins in r²SCAN and HSE06, on an earlier build. HSE06 relaxed those starts. To find two states that a downhill path joins, one charge's structure is then given the other charge and relaxed. Each method relaxed both states at those spins, and followed each along the line through the minima, with closed shells kept unpolarised. Lower electronic states were searched for at both minima's structures, and not at the other points. The points take a looser SCF tolerance than the default, which moved a test's energy by under 0.2 meV. Where the carrier leaves its orbital on the defect, the difference of the two curves is extended as a straight line. Levels have Kumagai and Oba's correction (Phys. Rev. B 89, 195205), and count from that method's own band edges. The ions beyond the cell are added, as a second vibration that a point charge displaces, to the relaxation energies, Huang–Rhys factors, light, barriers and cross-sections. Cross-sections follow Alkauskas, Yan and Van de Walle (Phys. Rev. B 90, 075202), on each method's anharmonic curves. All take HSE06's electron–phonon coupling with the bands within 26 meV of the edge, uncorrected for the cell's charge, and a point charge's Sommerfeld factor at HSE06's harmonic mean mass. That analysis is by our own code. There is no spin–orbit coupling, dispersion term, vibrational entropy or narrowing of the gap by vibrations.", "lab_check": {"result": "This kind missed most of the marks that were set before it was compared with measurements. Only its levels passed. The figures are HSE06's, mostly for Si, Ge and GaN, and no gate oxide or silicon nitride was checked.", "levels": "Passed in HSE06 and DD-r²SCAN, and missed in the other two. 55 of 57 were found, and missed by 0.13 eV on average (10% of the gap), and by up to 0.67. DD-r²SCAN's missed by 0.13, HISS's by 0.18 and r²SCAN's by 0.28. Differences within a host missed by 0.14 eV, which is 90% of their mean size, though those over 0.2 eV had the right sign in 93% of pairs. The only three in oxides (Ga₂O₃ and ZnO) were all about 0.4 eV too shallow (34 to 71% of their depth). HSE06's gaps of GaN and AlN are 8% too narrow, and the other hybrids' 5 to 16% too wide. Oxides' gaps may be further off.", "relaxation_energies": "Missed. 20 were too large by 0.17 eV on average (53% of the measured mean), as an offset and not a factor, and the other hybrids' were larger still. In GaN about 0.07 eV of that comes from how the measured ones are defined. Changes within a host were good to 28%, and those over 0.1 eV had the right sign in 96% of pairs. Ten phonon energies were 37% too low, largely as they leave out the ions beyond the cell.", "light": "Missed. All 16 energies were too low, by 0.45 eV on average (17%; DD-r²SCAN's missed by 12% and HISS's by 11%) and by up to 1.3 in ZnO, though changes over 0.2 eV within a host all had the right sign. Ten widths in GaN were within 11% on average, but their order was unreliable.", "cross_sections": "Missed badly. 30 of 44 got a value. The 16 that release under three times their relaxation energy were off by a median factor of 10, and by up to 10⁵. The other 14 were off by a median factor of about 6,000, and by up to 10¹⁰ or more, nearly all too low, as were all 7 at attractive centres.", "barriers": "Missed. The cross-sections' own had a value for only 11, which missed by 0.02 eV on average, or as much as their size. Of the 16 classical barriers on the curves, 8 were under 0.1 eV, and the rest were 0.12 to 2.3 eV. So a high barrier or a small cross-section here doesn't show that the real capture is slow."}, "known_error": "A random sample, of 69 levels of 25 defects, was repeated in HSE06 in a cell about twice as large, at one k-point. In gaps over 2 eV the levels moved by 0.3% of the gap on average, the relaxation energies by 1.5% of their mean and the barriers by 5% of theirs. In narrower gaps those were 1.3%, 7% and 27%, the last mostly in a few cases. Cross-sections typically moved under twofold, but at worst by over 10⁵ (in Ge). By the later, fuller set of those repeats, about one in nine distances between the minima, and one in seven Huang–Rhys factors, moved by 10% or more. Searching 26 crossings in all coordinates changed their barriers by about 20% of their mean, and lowered 5 by over 0.1 eV. In a small cell, VASP's HSE06 repeated 172 sums of the two relaxation energies to 0.3% of their mean in the wider gaps, and to 0.5% in the narrower. In one more it ended in another electronic state, and was 55% higher. A barrier that rests on an extended curve is rough. Searching 61 defects again, with three times the random moves, found a lower state at 7 of their 183 stable charges (4%).", "definitions": "Q is the mass-weighted distance along the straight line from the higher charge's minimum (x = 0) to the lower's (x = 1). A charge's relaxation energy is its energy at the other's structure above its own minimum. Its phonon energy is from the cell's curvature along Q about that minimum, and its Huang–Rhys factor counts the phonons in its relaxation. A barrier on the curves is the least classical energy at which the two states meet, with the carrier at its band's edge. Tunnelling or a crossing off the line can make a real activation energy far lower, and a repulsive centre's field adds to it. Marcus's is (released − λ)²/4λ, for the mean relaxation energy λ, where the two are within twofold. A capture is inverted if it releases more than the final charge's relaxation energy. Light's energies are vertical ones, between the level and that band's edge. They're given where they lie in the gap and both charges keep the carrier on the defect, and don't show that it glows. A width is at half height, for a Gaussian. It takes one vibration along the line for all those in the cell, and so is narrower than they would give wherever soft and stiff ones both take part. A cross-section is for direct capture by many phonons alone, into one final structure, and is the coefficient over √(3kT/m), with the density-of-states mass. It leaves out capture through excited or hydrogen-like states, other vibrations, Auger capture and light, so a real one can be far larger. The carrier is taken to be in its band, though many oxides trap holes by themselves. A host's atom between the sites, with an empty site beside it, has sometimes just swung aside by about 1 Å, with its bonds whole. A small v is a vacancy.", "notes_with_values_in_HSE06_unless_they_name_another_method": ["In this host HSE06 traps a hole with no defect, about 0.11 eV from its band's edge. So a defect binds one only by as much as its level is deeper than that.", "Some of these results are doubtful; see the notes after them."], "band_gap_eV": {"HSE06": 5.72, "DD-r²SCAN": 6.58, "HISS": 6.58, "r²SCAN": 4.59}, "level_above_valence_band_eV": {"HSE06": 1.93, "DD-r²SCAN": 2.09, "HISS": 2.32, "r²SCAN": 1.0}, "distance_between_the_minima_u½Å": {"HSE06": 5.21, "DD-r²SCAN": 5.19, "HISS": 5.25, "r²SCAN": 5.08}, "longest_move_of_an_atom_Å": {"HSE06": 0.74, "DD-r²SCAN": 0.74, "HISS": 0.75, "r²SCAN": 0.72}, "part_of_each_relaxation_energy_from_ions_beyond_the_cell_eV": 0.28, "states": [{"charge": -1, "net_spin_μB": 0, "structure_in_HSE06": "One Mg lies on a 7-fold site of Hf, with 6 O at 1.98 to 2.22 Å. One N lies 0.82 Å from a 4-fold site of O, with 1 O at 1.52 Å and 3 Hf at 2.08 to 2.24 Å. Those two atoms are 3.25 Å apart.", "relaxation_energy_eV": {"HSE06": 1.82, "DD-r²SCAN": 1.78, "HISS": 2.04, "r²SCAN": 1.25}, "phonon_energy_meV": {"HSE06": 67, "DD-r²SCAN": 65, "HISS": 72, "r²SCAN": 58}, "Huang_Rhys_factor": {"HSE06": 26.0, "DD-r²SCAN": 27.0, "HISS": 28.0, "r²SCAN": 20.0}}, {"charge": -2, "net_spin_μB": 1, "structure_in_HSE06": "One Mg lies on a 7-fold site of Hf, with 6 O at 1.99 to 2.26 Å. One N lies on a 4-fold site of O, with 3 Hf at 2.11 to 2.16 Å, 4 O at 2.61 to 2.73 Å and 1 Mg at 2.63 Å. Those two atoms are 2.63 Å apart.", "relaxation_is_a_rough_one_from_an_extended_curve_in": "r²SCAN", "relaxation_energy_eV": {"HSE06": 4.06, "DD-r²SCAN": 4.38, "HISS": 4.54, "r²SCAN": 4.03}, "phonon_energy_meV": {"HSE06": 32, "DD-r²SCAN": 33, "HISS": 34, "r²SCAN": 32}, "Huang_Rhys_factor": {"HSE06": 120.0, "DD-r²SCAN": 130.0, "HISS": 130.0, "r²SCAN": 120.0}}], "electron_capture": {"reaction": "Mg_Hf–N_O(-1) + e⁻ → Mg_Hf–N_O(-2)", "centre": "repulsive", "energy_released_eV": {"HSE06": 3.79, "DD-r²SCAN": 4.49, "HISS": 4.25, "r²SCAN": 3.58}, "barrier_rests_on_an_extended_curve_in": "HSE06, DD-r²SCAN, HISS and r²SCAN", "barrier_on_the_curves_eV": {"HSE06": 0.03, "DD-r²SCAN": 0.0, "HISS": 0.04, "r²SCAN": 0.02}, "emitted_light_eV": {"DD-r²SCAN": 0.1}, "absorbed_light_that_frees_the_carrier_eV": {"HSE06": 5.61, "DD-r²SCAN": 6.27, "HISS": 6.29}, "doubts_on_the_cross_section": "In HSE06, HISS and r²SCAN the curves cross close to the minimum at which the coupling was taken, where a coupling that is linear in the move vanishes, so the cross-section may be off tenfold or more, mostly by being too small. The coupling was taken at a minimum beyond the stretch over which the curves follow one orbital, so it may be another orbital's.", "direct_multiphonon_cross_section_at_300_K_cm²": {"HSE06": 5e-17, "HISS": 4.3e-17, "r²SCAN": 5.5e-17}, "its_range_among_the_hybrids_in_decades": 0.1, "in_HSE06": {"coupling_eV_per_u½Å": 0.31, "coupling_taken_at": "Mg_Hf–N_O(-1)", "Sommerfeld_factor_at_300_K": 0.009, "coefficient_at_300_K_cm³_per_s": 4.6e-10, "cross_section_cm²": {"150 K": 1.1e-17, "450 K": 9.7e-17}, "its_activation_energy_near_300_K_eV": 0.05}}, "hole_capture": {"reaction": "Mg_Hf–N_O(-2) + h⁺ → Mg_Hf–N_O(-1)", "centre": "attractive", "energy_released_eV": {"HSE06": 1.93, "DD-r²SCAN": 2.09, "HISS": 2.32, "r²SCAN": 1.0}, "barrier_on_the_curves_eV": {"HSE06": 0.01, "DD-r²SCAN": 0.06, "HISS": 0.05, "r²SCAN": 0.04}, "emitted_light_eV": {"HSE06": 0.11, "DD-r²SCAN": 0.31, "HISS": 0.29}, "absorbed_light_that_frees_the_carrier_eV": {"DD-r²SCAN": 6.48}, "doubts_on_the_cross_section": "The coupling was taken at a minimum beyond the stretch over which the curves follow one orbital, so it may be another orbital's. A value over 1.4e-14 cm² passes what s-wave scattering allows at 300 K, so it only shows that the capture is very fast.", "direct_multiphonon_cross_section_at_300_K_cm²": {"HSE06": 2.7e-12, "DD-r²SCAN": 7.2e-13, "HISS": 8.6e-13, "r²SCAN": 1.6e-12}, "its_range_among_the_hybrids_in_decades": 0.6, "in_HSE06": {"coupling_eV_per_u½Å": 0.029, "coupling_taken_at": "Mg_Hf–N_O(-1)", "Sommerfeld_factor_at_300_K": 30.0, "coefficient_at_300_K_cm³_per_s": 1.7e-05, "cross_section_cm²": {"150 K": 5.3e-12, "450 K": 1.7e-12}, "its_activation_energy_near_300_K_eV": -0.03}}, "agreement_between_methods": {"the_level_lies": {"in the gap's lower half": "HSE06, DD-r²SCAN, HISS and r²SCAN"}, "the_lower_barrier_on_the_curves_is": {"neither, within 0.05 eV or both too high": "HSE06, HISS and r²SCAN", "the electron's": "DD-r²SCAN"}, "the_electron's_capture_is": {"not inverted": "HSE06, HISS and r²SCAN", "inverted": "DD-r²SCAN"}, "the_hole's_capture_is": {"inverted": "HSE06, DD-r²SCAN and HISS", "not inverted": "r²SCAN"}, "range_of_λ_among_the_hybrids_as_percent_of_its_mean": 11}, "atoms_in_HSE06": {"orbital_that_takes_the_carrier": "By Löwdin's projections at x = 0.43 and one k-point, which can make like atoms differ, it has 56% on N1 (mostly p) and 22% on O1 (mostly p), and 1% on the half of the atoms that is furthest from the defect.", "bonds_and_near_distances_that_change_most_Å_from_-1_to_-2": ["O1–N1 1.525 → 2.762", "Mg1–N1 3.252 → 2.629", "Hf5–O1 2.345 → 2.034", "Hf4–O1 2.235 → 2.037", "Hf6–O5 2.331 → 2.202", "O11–Hf5 2.138 → 2.253"], "columns": "atom | place at x = 0, in Å from the defect's middle | move to x = 1, in Å | moments at x = 0 and 1, in μB | Bader charges likewise", "nearest_atoms": ["Mg1 | 0.87 -0.82 1.09 | 0.00 0.02 -0.04 | 0.00 0.02 | 1.76 1.77", "N1 | -0.87 0.82 -1.09 | 0.36 -0.41 0.28 | 0.00 0.71 | -1.00 -1.32", "O1 | -1.78 1.95 -1.58 | -0.41 0.59 0.20 | 0.00 0.03 | -0.99 -1.35", "O2 | 2.58 -1.81 1.24 | -0.02 -0.03 0.02 | 0.00 0.00 | -1.40 -1.40", "Hf1 | -1.40 1.83 0.65 | 0.00 0.01 -0.11 | 0.00 0.02 | 2.69 2.74", "O3 | 1.79 0.81 0.17 | 0.12 -0.03 0.02 | 0.00 0.04 | -1.41 -1.39", "O4 | 1.55 -0.07 2.93 | 0.00 0.01 -0.02 | 0.00 0.00 | -1.39 -1.39", "O5 | 0.06 -2.00 -0.52 | 0.04 -0.18 0.01 | 0.00 0.03 | -1.45 -1.42", "O6 | -0.33 -2.33 2.16 | -0.01 0.02 0.00 | 0.00 0.00 | -1.42 -1.42", "Hf2 | -1.06 -1.12 -2.14 | 0.06 -0.06 0.03 | 0.00 0.03 | 2.72 2.71", "O7 | -0.79 0.38 1.93 | -0.03 0.03 0.01 | 0.00 0.03 | -1.43 -1.43", "Hf3 | 1.20 1.43 -1.68 | 0.01 -0.02 0.03 | 0.00 0.03 | 2.72 2.72", "O8 | 0.11 0.37 -3.39 | -0.02 0.02 0.04 | 0.00 0.02 | -1.40 -1.40", "O9 | 0.09 3.10 -0.45 | 0.04 -0.06 -0.02 | 0.00 0.00 | -1.40 -1.41", "Hf4 | -3.94 1.37 -1.67 | 0.06 0.08 0.01 | 0.00 0.00 | 2.75 2.76", "Hf5 | -0.92 4.06 -2.11 | -0.09 -0.03 0.02 | 0.00 0.00 | 2.76 2.76", "Hf6 | 1.20 -3.69 -1.66 | 0.00 -0.02 0.00 | 0.00 0.00 | 2.77 2.77", "O10 | -2.75 4.95 -2.25 | 0.02 0.17 -0.13 | 0.00 0.00 | -1.38 -1.37", "O11 | 0.06 5.56 -3.28 | 0.02 0.03 -0.02 | 0.00 0.00 | -1.40 -1.41"]}, "curves_in_HSE06": {"columns": "x | Q in u½Å | the cell's energy in eV above its own minimum, of Mg_Hf–N_O(-1) | of Mg_Hf–N_O(-2). Brackets mark a point that the curve leaves out, as one charge's electrons are changing their state there or before it, and a dash one that wasn't obtained.", "points": ["-0.32 | -1.64 | 2.675 | –", "-0.25 | -1.32 | 1.456 | –", "-0.18 | -0.95 | 0.624 | –", "-0.14 | -0.73 | 0.329 | (4.397)", "0.00 | 0.00 | 0.000 | (3.776)", "0.14 | 0.74 | 0.174 | 2.889", "0.29 | 1.49 | 0.505 | 1.929", "0.43 | 2.23 | 0.829 | 1.188", "0.57 | 2.98 | 1.079 | 0.653", "0.71 | 3.72 | 1.254 | 0.285", "0.86 | 4.47 | 1.390 | 0.070", "1.00 | 5.21 | 1.534 | 0.000", "1.20 | 6.26 | 1.830 | 0.135", "1.43 | 7.43 | 2.382 | 0.596", "1.65 | 8.62 | 3.235 | 1.403", "1.89 | 9.85 | (4.425) | 2.604"]}, "host_crystal": {"primitive_cell_Å": ["5.1136 0.0000 -0.0068", "0.0000 5.1816 0.0000", "-0.8647 0.0000 5.2237"], "supercell_matrix": [[-1, 2, -1], [1, 2, 1], [2, -1, -1]], "nearest_image_Å": 12.4, "means_over_directions_in_r²SCAN": {"optical_permittivity": 4.55, "static_permittivity": 17.6, "mean_longitudinal_optical_phonon_meV": 83}, "masses_of_one_band_and_valley_in_HSE06": {"electron": {"density_of_states": 1.6, "harmonic_mean": 1.3}, "hole": {"density_of_states": 3.1, "harmonic_mean": 2.7}}}, "notes_on_the_results": {"notes_with_values_in_HSE06_unless_they_name_another_method": ["This Mg_Hf–N_O(-1) lies 0.58 eV above the lowest that was found at that charge, which lies on site 2 of O's 2 kinds (3 Hf at a mean 2.08 Å in the crystal). The level between the two charges' lowest states, which needs a change of site, is at 2.51 eV from the valence band's edge.", "Mg_Hf–N_O(-1) is never the lowest charge (a negative U), by at least 0.10 eV: 0 and -3 are equal at 2.59 eV from the valence band's edge, though their lowest states and its own aren't all on one kind of site.", "At the other charge's structure Mg_Hf–N_O(-1) has a lower electronic state than the one whose values are given: by 0.38 eV in HSE06 (net spin 2 μB), 0.56 eV in DD-r²SCAN (net spin 2 μB), 0.38 eV in HISS (net spin 0 μB) and 0.34 eV in r²SCAN (net spin 2 μB).", "Mg_Hf–N_O(-2) is never the lowest charge (a negative U), by at least 0.02 eV: 0 and -3 are equal at 2.59 eV from the valence band's edge, though their lowest states and its own aren't all on one kind of site.", "In HSE06, DD-r²SCAN and HISS the carrier changes its orbital on the defect between the minima. The curves keep to one orbital, so barriers beyond that change are less sure.", "In HSE06, DD-r²SCAN, HISS and r²SCAN an atom moves by over 0.6 Å, so one straight vibration describes the change only roughly."]}, "run_times": ["HSE06 relaxation and search for lower electronic states in our DFT code, 4 runs (144 atoms): 33 to 87 s each on one H100.", "HSE06 in our DFT code: both charges' relaxations, the points of both curves, and the searches for lower electronic states (144 atoms): 309 s on one H100.", "HSE06 relaxation of the perfect supercell, and band edges in the primitive cell, in our DFT code (144 atoms): 19 s on one H200.", "HSE06 electron–phonon couplings with the band edges in our DFT code (144 atoms): 70 s on one H100.", "DD-r²SCAN in our DFT code: both charges' relaxations, the points of both curves, and the searches for lower electronic states (144 atoms): 409 s on one H100.", "DD-r²SCAN relaxation of the perfect supercell, and band edges in the primitive cell, in our DFT code (144 atoms): 17 s on one H200.", "HISS in our DFT code: both charges' relaxations, the points of both curves, and the searches for lower electronic states (144 atoms): 366 s on one H100.", "HISS relaxation of the perfect supercell, and band edges in the primitive cell, in our DFT code (144 atoms): 49 s on one H200.", "r²SCAN in our DFT code: both charges' relaxations, the points of both curves, and the searches for lower electronic states (144 atoms): 1,690 s on 32 vCPUs (AMD EPYC 9755).", "r²SCAN relaxation of the perfect supercell, and band edges in the primitive cell, in our DFT code (144 atoms): 20 s on 32 vCPUs (AMD EPYC)."]}